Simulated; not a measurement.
{"formula": "La2CoMnO6", "space_group": "P2_1/c", "property": "a calculation that gave no result", "of": {"calculation": "magnetocrystalline anisotropy", "settings": {"functional": "r2SCAN", "self-consistent": false}}, "method": {"name": "magnetocrystalline anisotropy, for the crystal as relaxed in r²SCAN+U (U = 2.3 eV on Co and 1.7 eV on Mn)", "program": "dft"}, "notes": ["The remaining notes are on the crystal's structure and ground state.", "In our tests on oxides, the gap in r²SCAN with a U missed measured ones by 0.5 eV on average, and was about as often too wide as too narrow.", "r²SCAN+U can choose the wrong magnetic order, or give one to a crystal that really has none."], "structure": {"cell": {"a": 5.521, "b": 5.518, "c": 9.559, "beta": 125.54}, "sites": [["La", "4e", 0.2443, 0.0294, 0.7502], ["Co", "2a", 0, 0, 0], ["Mn", "2d", 0.5, 0, 0.5], ["O", "4e", 0.1948, 0.2133, 0.4629], ["O", "4e", 0.2508, 0.7299, 0.4617], ["O", "4e", 0.3298, 0.0107, 0.2595]], "relaxed_in": "r²SCAN+U (U = 2.3 eV on Co and 1.7 eV on Mn)", "starting_structure": "a calculated one from the Materials Project"}, "ground_state": {"method": "r²SCAN+U", "program": "dft", "energy_above_hull_meV_per_atom": 0, "magnetic_order": "ferromagnetic"}, "notes_on_the_results": {"notes": ["The anisotropy is not settled, since the spins' response to spin–orbit coupling comes out unstable. An unstable response may be the method's fault, or the calculated collinear order may be no minimum."]}, "run_times": {"this_calculation": ["r²SCAN single point with force-theorem magnetic anisotropy, stopped by an error, 3 runs (20 atoms, 32 k-points, spin-polarised): 44 s to 2.6 min each on 16 vCPUs (AMD EPYC), summing to 4.8 min."]}}